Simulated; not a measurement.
{"formula": "Ti3Si", "space_group": "P4_2/n", "property": "pair of antisites", "of": {"defect": "Si and Ti on each other's sites", "charge": 0}, "method": {"name": "r²SCAN supercell, relaxed in a fixed cell", "program": "dft", "known_error": "It wasn't checked against measurement; in our tests larger cells changed it by up to 0.52 eV, and may change it by more where the two atoms aren't neighbours or leave their sites."}, "notes": ["Two nearby atoms of unlike elements, from among Si and Ti, were exchanged in an antiferromagnetic supercell of 64 atoms that repeats every 10.2 Å, and all atoms were relaxed in the fixed cell.", "An element's sites are numbered in the order in which the structure lists them.", "The remaining notes are on the crystal's structure and ground state.", "r²SCAN can give a metal moments that are too large, or that the real one lacks, and can choose the wrong order."], "structure": {"origin_choice": 2, "cell": {"a": 10.14, "c": 5.095}, "sites": [["Ti", "8g", 0.0334, 0.5704, 0.2464], ["Ti", "8g", 0.1068, 0.2203, 0.0289], ["Ti", "8g", 0.1414, 0.6677, 0.7167], ["Si", "8g", 0.0456, 0.2063, 0.536]], "relaxed_in": "r²SCAN", "starting_structure": "a calculated one from the Materials Project"}, "values": {"energy_to_exchange_two_nearby_atoms_eV": 2.82}, "ground_state": {"method": "r²SCAN", "program": "dft", "energy_above_hull_meV_per_atom": 8, "magnetic_order": "antiferromagnetic"}, "notes_on_the_results": {"notes": ["The cheapest pair is Si–Ti3 (2.62 Å), whose exchange takes 2.82 eV.", "The mean distance to the atoms that were nearest to each site goes from 2.62 to 2.74 Å with Ti on Si's site (8 Ti and 1 Si, which end at 2.54 to 3.14 Å) and from 2.70 to 2.60 Å with Si on Ti3's site (3 Ti and 1 Si, which end at 2.38 to 2.81 Å). Those atoms are each site's nearest before the swap, and needn't be so afterwards. The distances that shorten by 0.4 Å or more, to under 3.6 Å, are 2 Si–Ti from 3.19 to 2.68 Å, 1 Si–Ti from 3.21 to 2.77 Å and 1 Ti–Ti from 3.98 to 3.36 Å. In all, 1 Si and 1 Ti move by 0.6 to 0.7 Å.", "The exchanged atoms' moments: Ti +0.2 μB, against −0.6 on its own site. Each is counted in a sphere whose size follows the atom's shortest bond, so part of a change can come from that. It has a net moment of 0.53 μB.", "A learned potential (PET-OMat) gave DFT its first guesses, and found no other low minimum by pushing the atoms around this pair, leaving aside any in which it goes back. Also relaxed: Si–Ti1 (2.67 Å), 0.06 eV higher; Si–Ti3 (2.59 Å), 0.07 eV higher; Si–Ti1 (2.56 Å), 0.17 eV higher; Si–Ti1 (2.65 Å), 0.27 eV higher; Si–Ti2 (2.59 Å), 1.00 eV higher. Part of that comparison is only on the relaxation's coarser k-points. Further pairs were relaxed only with that potential, which puts Si–Ti2 (2.62 Å) and Si–Ti2 (2.66 Å) higher, though it can misrank them."]}, "run_times": {"this_property": ["The learned potential PET-OMat, relaxations of a supercell with an antisite pair (64 atoms, 8 defect positions): 47 s on 16 vCPUs (AMD EPYC).", "r²SCAN relaxation in a fixed cell, 6 runs (64 atoms, 3×3×3 k-mesh, spin-polarised): from 2.7 min to 5.8 min (both of those: 5 steps) on 16 vCPUs (AMD EPYC), summing to 28 min.", "r²SCAN relaxation in a fixed cell (64 atoms, 3×3×3 k-mesh, spin-polarised, 6 steps): 15 s on one H100 GPU.", "r²SCAN single point, 13 runs (spin-polarised): from 54 s (32 atoms, 54 k-points) to 33 min (64 atoms, 160 k-points) on 16 vCPUs, summing to 91 min.", "r²SCAN single point, 4 runs (64 atoms, 3×3×3 k-mesh, spin-polarised): 9 to 10 s each on one H100 GPU, summing to 37 s.", "Together these used 32 vCPU-hours and 53 s of an H100.", "Its runs, timed or not, include those on the perfect crystal."]}}